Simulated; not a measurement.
{"formula": "Mg5PdIn2Ga2", "space_group": "P4/mbm", "property": "Bader charges", "method": {"name": "r²SCAN, with Bader's analysis of the density", "program": "our DFT code", "known_error": "In our tests on over 100 crystals, our DFT code's and VASP's mean charges of an element differed by 0.01 e in the median, and by about 0.3 e at most, in perchlorates, where our DFT code's match a calculation with all the electrons."}, "notes": ["A Bader charge is not an oxidation state: in a salt it's usually smaller, and in an alloy it also counts how the atoms share the space.", "Our own script averages the atoms' charges, and gives any maximum of the density on a bond between two like atoms of a non-metal or metalloid to those atoms.", "Electrons between the atoms, as in an electride, count as an atom's unless the density has a maximum there."], "values": {"mean_charges_e": {"Mg": 1.48, "Pd": -2.72, "In": -0.5, "Ga": -1.84}, "mean_basin_volumes_Å3": {"Mg": 7.5, "Pd": 38.2, "In": 32.0, "Ga": 33.8}}, "structure": {"cell": {"a": 11.659, "c": 3.046}, "sites": [["Mg", "2c", 0, 0.5, 0.5], ["Mg", "8j", 0.0298, 0.1909, 0.5], ["Pd", "2a", 0, 0, 0], ["In", "4g", 0.1884, 0.6884, 0], ["Ga", "4g", 0.3611, 0.8611, 0]], "relaxed_in": "r²SCAN", "starting_structure": "a calculated one from the Alexandria database"}, "ground_state": {"method": "r²SCAN", "program": "our DFT code", "energy_above_hull_meV_per_atom": 77, "magnetic_order": "none"}, "run_times": {"this_property": ["Our DFT code, r²SCAN single point with Bader charges (20 atoms, 198 k-points): 11 s on 16 vCPUs (AMD EPYC)."]}}